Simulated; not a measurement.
{"formula": "C4H14N2O7S2Zn", "space_group": "P-1", "property": "spin–orbit splittings at the band edges", "method": {"name": "r²SCAN with spin–orbit coupling", "program": "dft", "known_error": "In our tests on 11 semiconductors with no atom heavier than tellurium, r²SCAN's split-off energies were typically 5% under the measured ones (in Carrier and Wei, arXiv:cond-mat/0403409), while its gaps are usually too narrow, and its spin splittings have had only one test against measurement (Sakano et al., arXiv:1205.3005)."}, "notes": ["The bands, and so the gap, were made self-consistent with spin–orbit coupling, with no atom moved.", "The crystal has an inversion, which with time reversal keeps every level twofold, so no band's spins are split.", "Coordinates of k are in the reciprocal axes of the conventional cell.", "The remaining notes are on the crystal's structure and ground state.", "The gap in r²SCAN+rVV10 is typically 20 to 30% too narrow, by our tests."], "values": {"r²SCAN_gap_without_the_coupling_eV": 5.17, "r²SCAN_gap_with_the_coupling_eV": 5.17, "valence_top_at": "zone-boundary point k = (0, 0, 0.5)", "conduction_bottom_at": "zone-boundary point k = (0, 0.5, 0)", "valence_spin_splitting_meV": 0, "valence_spin_splitting_coefficient_α_eV_Å": 0, "conduction_spin_splitting_meV": 0, "conduction_spin_splitting_coefficient_α_eV_Å": 0}, "structure": {"cell": {"a": 7.925, "b": 8.365, "c": 8.698, "alpha": 88.34, "beta": 89.46, "gamma": 64}, "sites": [["N", "2i", 0.0699, 0.3283, 0.0755], ["N", "2i", 0.3893, 0.6682, 0.5661], ["H", "2i", 0.0322, 0.0747, 0.3491], ["H", "2i", 0.0303, 0.4693, 0.2793], ["H", "2i", 0.0764, 0.2318, 0.8548], ["H", "2i", 0.0463, 0.2295, 0.1331], ["H", "2i", 0.1214, 0.9266, 0.7688], ["H", "2i", 0.1507, 0.6163, 0.079], ["H", "2i", 0.1748, 0.4726, 0.8338], ["H", "2i", 0.2141, 0.2894, 0.0713], ["H", "2i", 0.2324, 0.5681, 0.444], ["H", "2i", 0.2645, 0.7451, 0.3488], ["H", "2i", 0.2664, 0.7509, 0.6236], ["H", "2i", 0.4052, 0.4483, 0.6981], ["H", "2i", 0.4667, 0.7393, 0.5485], ["H", "2i", 0.4598, 0.4458, 0.231], ["Zn", "2i", 0.4976, 0.0058, 0.7517], ["C", "2i", 0.0026, 0.6448, 0.0853], ["C", "2i", 0.026, 0.5051, 0.8372], ["C", "2i", 0.3327, 0.6222, 0.4175], ["C", "2i", 0.4977, 0.509, 0.6664], ["O", "2i", 0.0657, 0.8535, 0.7256], ["O", "2i", 0.21, 0.0381, 0.4982], ["O", "2i", 0.3154, 0.9434, 0.8607], ["O", "2i", 0.336, 0.2149, 0.3515], ["O", "2i", 0.325, 0.9324, 0.1421], ["O", "2i", 0.3365, 0.2173, 0.6305], ["O", "2i", 0.42, 0.2917, 1.0035], ["S", "2i", 0.2138, 0.2162, 0.4937], ["S", "2i", 0.37, 0.811, 0.0028]], "relaxed_in": "r²SCAN+rVV10", "starting_structure": "a measured one from the Crystallography Open Database"}, "ground_state": {"method": "r²SCAN+rVV10", "program": "dft", "energy_above_hull_meV_per_atom": 161, "magnetic_order": "none"}, "notes_on_the_results": {"notes": ["Without the coupling, neither edge is a threefold level that lies clear of the other bands, so no split-off energy is given."]}, "run_times": {"this_property": ["r²SCAN single point, 2 runs (60 atoms): 20 s (3×3×3 k-mesh) and 27 s (90 k-points) on 16 vCPUs (AMD EPYC).", "r²SCAN single point with band energies, 2 runs (60 atoms, 3×3×3 k-mesh): 24 s (bands at 61 k-points) and 33 s (bands at 108 k-points) on 16 vCPUs (AMD EPYC).", "r²SCAN+SOC single point with band energies (60 atoms, 3×3×3 k-mesh, with a search for the band edges over many further k-points): 55 s on 16 vCPUs (AMD EPYC).", "Together these used 42 vCPU-minutes."]}}